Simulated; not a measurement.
{"material": "GaN with Yb on 4.17% of the cation sites, stress-free", "series": ["GaN with 2 X on cation sites, in a cell of 48 formula units, stress-free: the element X changes", "GaN with n Yb on cation sites, in a cell of 48 formula units, stress-free: the number n changes"], "method": "Plane-wave PAW DFT in our DFT code, with static nuclei, in a neutral periodic cell of 48 formula units, Ga46Yb2N48. Structures were searched with the learned potential PET-MAD, which also proposed the steps, and relaxed on r²SCAN+rVV10's forces at the k-point (¼, ¼, ¼). Values in r²SCAN, PBEsol and LDA are each relaxed again in that functional, on its own lattice, and HSE06's are single points on the r²SCAN+rVV10 structures. Energies, gaps and charges are taken on four k-points that include Γ, after a search for lower electronic states, which also tries spin in the main method, and in the others if the gap is narrow. A gap is between the last filled and the first empty level there, a defect's included. The smooth cutoff is centred at 570 eV, or 510 eV in HSE06. The cell's size and c/a are free, and it keeps its hexagonal shape. The cations are in one fixed quasi-random arrangement. The 4f shell of Yb is held in the core. Coordinations are Hoppe's effective ones, with their weighted bond lengths. The dopants' and vacancies' sites aren't searched again in the reversed state, so it can differ in energy. Uniform reversal is a climbing elastic band on which the columns of atoms along c are held in step. The atoms are otherwise free. A barrier is its top over the starting state. That top wasn't tested for a second unstable direction, so a lower way may lie beside it. The polarisation is half the charge that a reversal moves along c, by Berry phases. Those phases, and the images' and the reversed state's energies, are at (¼, ¼, ¼). The steepest slope is the field along c at which the band's own path would run downhill throughout. Nothing is relaxed in a field, so it only estimates the intrinsic coercive field. Real films switch by nuclei and moving walls, at lower fields. The free path holds no atoms, and its barrier depends on the cell's size. It was searched with PET-MAD, on which its way between the saddles rests. The other methods have only the saddle that is highest in the main one.", "known_errors": ["The checks against measurements give mean differences, for r²SCAN+rVV10 unless another method is named. Our marks were set beforehand. A value's is in brackets, and changes between compositions or stresses have to be within 50% of their size, with 80% going the right way.", "The polarisation, against the remanent one of AlScN, AlBN, AlYN, AlGdN, GaScN and ZnMgO films: 7% off on 15 values (mark 10%); the changes are 37% off; 6 of 6 go the right way. This met our marks.", "The steepest slope of a uniform reversal's energy against its polarisation, in stress-free cells, against alloy films' coercive fields: 4.0 times as large on 9 values (mark 50%). This missed our marks. In clamped AlScN it's 6 times. Films switch by nuclei and moving walls.", "That slope's relative changes, against those of coercive fields: the changes are 39% off; 12 of 14 go the right way. This met our marks.", "Barriers have no measured values. Other dopants weren't checked, nor the effects of vacancies.", "VASP's r²SCAN+rVV10 differs by 1% on 6 barriers (of 228 meV per formula unit on average).", "In undoped crystals, on 24 barriers (of 409 meV per formula unit on average), the differences from the RPA are 3% for r²SCAN+rVV10, 4% for r²SCAN, 8% for PBEsol, 4% for LDA and 2% for HSE06.", "The free path is searched twice, the second time harder, and the lower sound one is kept. ", "Our DFT code warns that the Berry phases' mesh is coarse, but 2×2×4 k-points changed 7 polarisations by 0.2% at most.", "Another quasi-random arrangement of the dopants changed 12 uniform barriers by 4% on average, and 19 meV per formula unit at most."], "starting_state": {"r²SCAN+rVV10": {"a_A": 3.199, "c_A": 5.195, "c_over_a": 1.624, "mean_u": 0.3775, "least_and_most_buckling_of_a_column_A": [0.52, 0.66], "volume_per_cation_site_A3": 23.02, "by_element": {"Ga": {"coordination": 4.0, "bond_A": 1.948, "bader_charge_e": 1.66}, "Yb": {"coordination": 4.0, "bond_A": 2.154, "bader_charge_e": 1.94}, "N": {"coordination": 3.9, "bond_A": 1.952, "bader_charge_e": -1.67}}}, "gap_eV": {"r²SCAN+rVV10": 2.4, "HSE06": 3.28}}, "uniform_reversal": {"by the layered hexagonal structure": {"motion": "Each buckled layer flattens, and buckles the other way.", "barrier_meV_per_formula_unit": {"r²SCAN+rVV10": 454.2, "r²SCAN": 460.5, "PBEsol": 431.8, "LDA": 448.4, "HSE06": 455.7}, "polarisation_uC_per_cm2": {"r²SCAN+rVV10": 131.6, "r²SCAN": 131.0, "PBEsol": 131.2, "LDA": 134.0}, "steepest_slope_as_a_field_there_and_back_MV_per_cm": {"r²SCAN+rVV10": [38.7, 38.6], "r²SCAN": [37.5, 37.5], "PBEsol": [37.5, 37.5], "LDA": [39.1, 39.1]}, "reversed_state's_energy_meV_per_formula_unit": {"r²SCAN+rVV10": 0.0, "r²SCAN": 0.0, "PBEsol": 0.0, "LDA": 0.0}, "r²SCAN+rVV10": {"anions'_mean_travel_against_the_cations_A": 1.273, "effective_charge_of_an_anion_over_that_travel_e": -2.97, "images": {"charge_switched_uC_per_cm2": [0.0, 6.6, 17.7, 35.9, 62.5, 95.3, 131.6, 167.9, 200.7, 227.3, 245.5, 256.6, 263.2], "energy_meV_per_formula_unit": [0.0, 22.1, 83.3, 177.8, 299.2, 409.7, 454.8, 409.7, 299.2, 177.7, 83.3, 22.2, 0.0], "largest_force_left_eV_per_A": 0.07}}, "top": {"r²SCAN+rVV10": {"a_A": 3.329, "c_A": 4.697, "c_over_a": 1.411, "mean_u": 0.5, "least_and_most_buckling_of_a_column_A": [0.0, 0.0], "volume_per_cation_site_A3": 22.54, "by_element": {"Ga": {"coordination": 3.5, "bond_A": 1.944, "bader_charge_e": 1.7}, "Yb": {"coordination": 4.5, "bond_A": 2.182, "bader_charge_e": 1.94}, "N": {"coordination": 3.5, "bond_A": 1.949, "bader_charge_e": -1.71}}}, "gap_eV": {"r²SCAN+rVV10": 1.84, "HSE06": 2.66}}}}, "lowest_free_path_found": {"search": "PET-MAD relaxed 10 paths, towards 1 reversed state. The one that was kept, by its r²SCAN+rVV10 top, began as the route by the layered hexagonal structure, taken by single columns. It has 20 high summits in PET-MAD, of which r²SCAN+rVV10 refined 1.", "barrier_meV_per_formula_unit": {"r²SCAN+rVV10": 114.4, "r²SCAN": 108.2, "PBEsol": 107.1, "LDA": 114.7, "HSE06": 104.5}, "r²SCAN+rVV10": {"barrier_eV_per_cell": 5.49, "barrier_over_the_lowest_uniform_one": 0.25, "columns_at_the_top": {"under a fifth of the way": 13, "on their way": 1, "over four fifths of the way": 10}}, "top": {"r²SCAN+rVV10": {"a_A": 3.212, "c_A": 5.279, "c_over_a": 1.643, "mean_u": 0.4825, "least_and_most_buckling_of_a_column_A": [-0.7, 0.7], "volume_per_cation_site_A3": 23.59, "by_element": {"Ga": {"coordination": 3.9, "bond_A": 1.943, "bader_charge_e": 1.67}, "Yb": {"coordination": 4.0, "bond_A": 2.159, "bader_charge_e": 1.95}, "N": {"coordination": 3.9, "bond_A": 1.947, "bader_charge_e": -1.68}}}, "gap_eV": {"r²SCAN+rVV10": 2.16, "HSE06": 3.03}}}, "changes": {"from": "GaN, stress-free", "the barrier to uniform reversal by the layered hexagonal structure, in meV per formula unit": {"r²SCAN+rVV10": -36.0, "r²SCAN": -34.9, "PBEsol": -36.3, "LDA": -38.6, "HSE06": -34.0, "methods_agree_on_the_sign": "yes"}, "the barrier on the lowest free path found, in meV per formula unit": {"r²SCAN+rVV10": -11.8, "r²SCAN": -11.8, "PBEsol": -11.4, "LDA": -11.9, "HSE06": -11.9, "methods_agree_on_the_sign": "yes"}, "the polarisation that reverses by the layered hexagonal structure, in μC/cm²": {"r²SCAN+rVV10": -2.6, "r²SCAN": -2.5, "PBEsol": -2.5, "LDA": -2.6, "methods_agree_on_the_sign": "yes"}}, "r²SCAN+rVV10_structure_at_the_top_by_the_layered_hexagonal_structure": {"cell_A": [[9.987, 0.0, 0.0], [0.0, 11.532, 0.0], [0.0, 0.0, 9.394]], "fractional_positions": {"Ga": "0.0012 0.0009 0.9676; 0.1663 0.2518 0.9676; 0.0030 0.1673 0.2179; 0.1662 0.4192 0.2179; 0.9969 0.0002 0.4710; 0.1640 0.2572 0.4711; 0.0006 0.1670 0.7208; 0.1661 0.4183 0.7207; 0.9994 0.4997 0.9679; 0.1665 0.7489 0.9667; 0.0031 0.6665 0.2177; 0.1643 0.9142 0.2169; 0.9970 0.4994 0.4709; 0.1622 0.7445 0.4719; 0.9988 0.6657 0.7212; 0.1644 0.9149 0.7214; 0.3322 0.0008 0.9679; 0.4999 0.2496 0.9678; 0.3306 0.1699 0.2174; 0.4977 0.4115 0.2179; 0.5023 0.2552 0.4709; 0.3328 0.1701 0.7210; 0.5001 0.4170 0.7209; 0.3335 0.5000 0.9678; 0.4979 0.7506 0.9664; 0.3293 0.6669 0.2185; 0.4981 0.9202 0.2159; 0.3335 0.5005 0.4710; 0.5019 0.7464 0.4729; 0.3330 0.6661 0.7202; 0.5021 0.9160 0.7223; 0.6669 0.0006 0.9685; 0.8339 0.2484 0.9680; 0.6664 0.1662 0.2178; 0.8359 0.4095 0.2176; 0.6707 0.9998 0.4702; 0.8338 0.2475 0.4708; 0.6665 0.1666 0.7210; 0.8337 0.4149 0.7211; 0.6672 0.4966 0.9678; 0.8356 0.7518 0.9673; 0.8378 0.9222 0.2168; 0.6694 0.4967 0.4713; 0.8357 0.7524 0.4719; 0.6678 0.6658 0.7208; 0.8335 0.9178 0.7221", "Yb": "0.3325 0.0009 0.4702; 0.6675 0.6657 0.2185", "N": "0.0030 0.0034 0.2152; 0.1659 0.2530 0.2160; 0.0024 0.1665 0.4725; 0.1641 0.4215 0.4670; 0.0006 0.0005 0.7235; 0.1656 0.2525 0.7227; 0.0005 0.1674 0.9662; 0.1671 0.4183 0.9716; 0.9976 0.5002 0.2162; 0.1662 0.7482 0.2160; 0.9970 0.6632 0.4736; 0.1500 0.9066 0.4679; 0.9994 0.4992 0.7225; 0.1660 0.7490 0.7226; 0.9994 0.6661 0.9653; 0.1670 0.9158 0.9705; 0.3304 0.0031 0.2170; 0.4983 0.2469 0.2162; 0.3325 0.1856 0.4725; 0.5017 0.4198 0.4726; 0.3323 0.0003 0.7214; 0.5014 0.2503 0.7226; 0.3324 0.1672 0.9659; 0.4985 0.4163 0.9662; 0.3348 0.5005 0.2215; 0.4838 0.7582 0.2163; 0.3327 0.6672 0.4741; 0.5162 0.9085 0.4725; 0.3329 0.4993 0.7172; 0.5008 0.7489 0.7229; 0.3328 0.6655 0.9646; 0.4992 0.9177 0.9658; 0.6673 0.9995 0.2147; 0.8359 0.2451 0.2217; 0.6652 0.1662 0.4672; 0.8341 0.4137 0.4727; 0.6671 0.0012 0.7241; 0.8329 0.2484 0.7171; 0.6671 0.1673 0.9715; 0.8344 0.4141 0.9661; 0.6675 0.4810 0.2162; 0.8500 0.7601 0.2208; 0.6696 0.6635 0.4717; 0.8338 0.9184 0.4727; 0.6676 0.4994 0.7228; 0.8330 0.7509 0.7183; 0.6677 0.6663 0.9674; 0.8340 0.9176 0.9662"}}, "run_times": ["one route's r²SCAN+rVV10 relaxations and elastic bands in our DFT code, with starts and steps from PET-MAD (96 atoms): 1,730 s on 8 vCPUs (Intel Xeon).", "a search for paths with PET-MAD, and its r²SCAN+rVV10 saddles in our DFT code, 2 runs (96 atoms): 2,393 to 6,485 s each on 16 vCPUs (AMD EPYC, Intel Xeon).", "r²SCAN+rVV10 single points in our DFT code, with a search for lower electronic states and Bader charges (96 atoms): 1,808 s on 8 vCPUs (Intel Xeon).", "the phases, bands and saddle relaxed again in r²SCAN, in our DFT code, with steps from PET-MAD (96 atoms): 734 s on 8 vCPUs (AMD EPYC).", "r²SCAN single points in our DFT code, with a search for lower electronic states (96 atoms): 618 s on 8 vCPUs (Intel Xeon).", "the phases, bands and saddle relaxed again in PBEsol, in our DFT code, with steps from PET-MAD (96 atoms): 328 s on 8 vCPUs (Intel Xeon).", "PBEsol single points in our DFT code, with a search for lower electronic states (96 atoms): 388 s on 8 vCPUs (Intel Xeon).", "the phases, bands and saddle relaxed again in LDA, in our DFT code, with steps from PET-MAD (96 atoms): 560 s on 8 vCPUs (Intel Xeon).", "LDA single points in our DFT code, with a search for lower electronic states (96 atoms): 263 s on 8 vCPUs (Intel Xeon).", "HSE06 single points in our DFT code, with a search for lower electronic states (96 atoms): 2,038 s on 16 vCPUs (AMD EPYC).", "r²SCAN+rVV10 single points in our DFT code, with a search for lower electronic states and Berry phases (96 atoms): 1,141 s on 8 vCPUs (Intel Xeon).", "r²SCAN single points in our DFT code, with a search for lower electronic states and Berry phases (96 atoms): 690 s on 8 vCPUs (Intel Xeon).", "PBEsol single points in our DFT code, with a search for lower electronic states and Berry phases (96 atoms): 358 s on 8 vCPUs (Intel Xeon).", "LDA single points in our DFT code, with a search for lower electronic states and Berry phases (96 atoms): 287 s on 8 vCPUs (Intel Xeon)."]}